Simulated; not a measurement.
{"formula": "K2InNpCl6", "space_group": "C2/m", "property": "magnetic ordering temperature, exchange couplings and magnons", "method": {"name": "r²SCAN+U (U = 1 eV on Np) fit to collinear orders' energies, with a classical Monte Carlo", "program": "The DFT code and UppASD 6.0.2", "known_error": "Our tests had too few crystals with such spins to give its error."}, "notes": ["These values belong to the calculated collinear order, which may well not be the real one, and another order would have others.", "The couplings are from the energies of collinear orders, with the relaxed crystal held. 14 runs were made, in cells of up to 40 atoms. The k-meshes have 9 to 18 points.", "The Curie–Weiss temperature is much rougher than an ordering temperature, and can have the wrong sign where couplings compete.", "With the same couplings, quantum spins S would have mean-field and Curie–Weiss temperatures (S + 1)/S times as large as these classical ones.", "With a U the couplings and magnons may still be too strong. Classical spins order too low, which can hide that in the temperature.", "The remaining notes are on the crystal's structure and ground state.", "The ground state's moments on neptunium are the spins alone, without the orbital moments that spin–orbit coupling brings. The real moments on neptunium, and their order, may be quite different, or they may vanish.", "With spin–orbit coupling a gap in r²SCAN+U is usually too narrow, so it needn't be nearer the real one than the gap without.", "r²SCAN+U can choose the wrong magnetic order, or give one to a crystal that really has none."], "caution": "Some of these results are doubtful; see the notes after them.", "structure": {"cell": {"a": 13.245, "b": 7.877, "c": 7.827, "beta": 122.74}, "sites": [["K", "4i", 0.2459, 0, 0.7132], ["In", "2a", 0, 0, 0], ["Np", "2d", 0, 0.5, 0.5], ["Cl", "4i", 0.2776, 0, 0.1396], ["Cl", "8j", 0.0808, 0.2547, 0.3525]], "relaxed_in": "r²SCAN+U (U = 1 eV on Np)", "starting_structure": "a calculated one from the Alexandria database"}, "values": {"curie_temperature_K": null}, "ground_state": {"method": "r²SCAN+U", "program": "dft", "energy_above_hull_meV_per_atom": 74, "magnetic_order": "ferromagnetic", "kind_of_order_is_decided_in_this_method": false}, "notes_on_the_results": {"notes": ["The fit is too poor for any of the figures below to be given as a value. Such a misfit comes from couplings of more than two spins, from orbitals that are filled differently in different orders, or from longer couplings than could be fitted.", "They are fitted to E = −Σ J e·e over pairs of unit vectors, so a positive J favours parallel spins. There are 4 couplings, out to 8.0 Å, which take in those of longer bonds. Of the couplings, 3 are too small to tell from none, and taken as none. The fit misses the energies by 0.02 meV per spin, where those energies span 0.07 meV per spin. The spins are Np 4.0 μB, by the orders' net moments. Spin–orbit coupling is left out, and the functional describes the f moments of Np badly, so what follows may be far from the truth.", "The chief couplings in meV, each with the first atom's number of such neighbours: Np–Np +0.02 (2 at 7.88 Å).", "All of one atom's couplings add up to: Np +0.04 meV.", "In the model this order is stable against every small turn, so no spiral, canting or other order lies lower.", "In a classical Monte Carlo (UppASD) it orders at 0.00 K, against 0.16 K in mean field. Its couplings of over a twentieth of the strongest join the spins only into chains. The Monte Carlo's figure then rests on what little holds the order together, and on the shape of the sample that was simulated, so it isn't given as a value. Whether and where the real crystal orders would also depend on quantum fluctuations and on the anisotropy, which is left out. The Curie–Weiss temperature is +0.16 K for these classical spins.", "Magnons, by UppASD's linear spin-wave theory without anisotropy: their band is 0.04 meV wide, and some spins twist almost freely, at least in one direction, so no stiffness is given for the long waves.", "The remaining notes are on the crystal's structure and ground state.", "The magnetic order is undecided, since the lowest states are too close to rank with confidence. The spins lie 7.7 Å or more apart and hardly couple, so they would be paramagnetic at all but the lowest temperatures.", "The gap depends on the order: in r²SCAN+U and on the same k-points, another state, with opposed spins and no net moment, has a gap that is 0.11 eV wider."]}, "run_times": {"this_property": ["r²SCAN+U single point, 10 runs (spin-polarised): from 10 s to 56 s (both of those: 20 atoms, 18 k-points) on 16 vCPUs, summing to 5.2 min.", "r²SCAN+U single point, 4 runs (20 atoms, 15 k-points, spin-polarised): 19 to 31 s each on 4 vCPUs (AMD EPYC), summing to 1.7 min.", "UppASD, classical Heisenberg Monte Carlo temperature scan with the model's ground state and spin waves (1 spin and 1 coupling per cell, supercells of some thousands of spins): 23 s on 16 vCPUs (AMD EPYC).", "Together these used 96 vCPU-minutes."]}}